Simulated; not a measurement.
{"formula": "Cu2ZnGeS4", "space_group": "I-4", "property": "point defect", "of": {"defect": "Al on Ge's site"}, "method": {"name": "HSE06 supercell at one k-point, with the atoms held where r²SCAN left them after a search in PBEsol, and corrected for its size", "program": "VASP 6.6.1, with our DFT code for the band gap and the permittivities, and pydefect 0.10.1 for the correction", "known_error": "Only two deep acceptors' levels were checked, which were 0.06 and 0.13 eV deeper than measured."}, "notes": ["Charges from +1 to −1 were calculated, in a supercell of 48 atoms whose images lie 9.9 Å apart. There, at one mean-value k-point, away from Γ, VASP relaxed six defect structures with PBEsol, and then, with r²SCAN, the best at each charge that the defect held. A relaxation stops, often at its first step in the second functional, once it is predicted to gain under 4 meV more in the first or 8 meV in the second, and that gain is counted. One that runs out of steps may have up to 50 meV left. The size correction (after Kumagai and Oba) uses a static permittivity of 10.3 to 10.7 by axis.", "Only the nearest neighbours are listed, so longer bonds may be left out.", "The remaining notes are on the crystal's structure and ground state.", "r²SCAN puts Cu's and Ag's filled d levels too high, so such a compound's gap is typically 0.6 to 1.1 eV too narrow, and can close."], "caution": "Some of these results are doubtful; see the notes after them.", "values": {"host_band_gap_eV": 1.9, "stable_charges": [0, -1], "transition_levels": [{"charges": "0/-1", "above_valence_band_eV": null, "below_conduction_band_eV": null}]}, "structure": {"cell": {"a": 5.308, "c": 10.526}, "sites": [["Cu", "2a", 0, 0, 0], ["Cu", "2c", 0, 0.5, 0.25], ["Zn", "2b", 0, 0, 0.5], ["Ge", "2d", 0, 0.5, 0.75], ["S", "8g", 0.2423, 0.2501, 0.8729]], "relaxed_in": "r²SCAN", "starting_structure": "a calculated one from the Materials Cloud three-dimensional crystals database, as copied in the data set Massive Atomic Diversity"}, "ground_state": {"method": "r²SCAN", "program": "our DFT code", "energy_above_hull_meV_per_atom": 0, "magnetic_order": "none"}, "notes_on_the_results": {"notes": ["VASP then ran HSE06 on two of the defect's structures and on the perfect cell, with the atoms held. Those are the states that were stable in r²SCAN or might become so, and the hybrid hasn't tested any other charge. The valence-band top is the perfect cell's highest level, moved by r²SCAN's step from its k-point to the true top, and the gap of 1.9 eV is HSE06's by our DFT code.", "A carrier is widely spread in the hybrid. In so small a cell its exchange with itself and the size correction then make its level too deep, so that isn't settled. In our tests such acceptors came out 0.15 to 0.35 eV deeper than measured.", "As the Fermi level rises through the gap, the defect's charge goes from 0 to −1. (0/−1) isn't settled, and came out 0.20 eV above the valence-band top and 1.71 eV below the conduction-band bottom. No positive state was found to be stable in the gap.", "Counting from the valence-band top, the study from r²SCAN's energies, in the same gap, has (0/−1) shallow, about 0.073 eV from the valence-band top by a hydrogen-like model.", "At a charge of −1, it has 4 S at 2.24 Å, where Ge had 4 S at 2.26 Å. At a charge of 0, with one unpaired electron, it has 4 S at 2.25 Å, where Ge had 4 S at 2.26 Å.", "At a charge of 0 a carrier has a wide orbital, which in so small a cell gains up to 0.15 eV too much by exchange with itself, so it may be bound that much less."]}, "run_times": {"this_property": ["Our DFT code, r²SCAN single point (8 atoms, 75 k-points): 6 s on 4 vCPUs (AMD EPYC).", "Our DFT code, HSE06 single point with band energies (8 atoms, 5×5×5 k-mesh, bands at 1 k-point): 59 s on 16 vCPUs (AMD EPYC).", "Our DFT code, r²SCAN single point with band energies (8 atoms, 128 k-points, bands at 4 k-points): 8 s on 4 vCPUs (AMD EPYC).", "Our DFT code, r²SCAN DFPT Γ-point phonons, permittivity and Born charges with their ground state (8 atoms, 144 k-points, 9×9×9 k-mesh for the density and further k-points of its own for the field's response): 57 s on 16 vCPUs (AMD EPYC).", "pydefect, finite-size charge corrections, 6 runs: 2 to 3 s each on 4 vCPUs, summing to 14 s.", "Its runs, timed or not, include those on the perfect crystal, and the semilocal search for the defect's structures."]}}